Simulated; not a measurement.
{"formula": "CrAsSe", "space_group": "Pca2_1", "property": "refractive index and optical absorption", "method": {"name": "r²SCAN by independent particles, moved to HSE06's gap, without excitons, local fields, phonons or spin–orbit coupling", "program": "dft", "known_error": "We have no test on magnets, and in our tests on 54 other crystals with direct gaps over 1.2 eV, it missed the refractive index measured below the gap by 3% on average."}, "notes": ["In a magnet one shift for all transitions is crude, and those within an ion's own shell, which colour many such crystals, are missing.", "HSE06 can open a false gap in a magnetic chalcogenide, pnictide or intermetallic compound of V, Cr, Fe, Co or Ni that is really a metal, or make a real gap far too wide: in one of our tests three times the measured one.", "The onsets share the error of HSE06's gap. In our tests on 44 magnetic insulators of 3d metals, HSE06 missed the measured gap, mostly an edge of absorption, by 0.7 eV on average, and was usually too wide.", "Coordinates of k are in the reciprocal axes of the conventional cell.", "The remaining notes are on the crystal's structure and ground state.", "r²SCAN can choose the wrong magnetic order, or give one to a crystal that really has none."], "caution": "Some of these results are doubtful; see the notes after them.", "structure": {"cell": {"a": 6.119, "b": 6.139, "c": 6.113}, "sites": [["Cr", "4a", 0.0022, 0.2479, 0], ["As", "4a", 0.1172, 0.1312, 0.3822], ["Se", "4a", 0.1118, 0.6385, 0.1107]], "relaxed_in": "r²SCAN", "starting_structure": "a calculated one from the Alexandria database"}, "values": {"refractive_index_at_long_wavelengths": 3.64, "electronic_permittivity": 13.2, "refractive_index_at_589_nm": 4.87, "refractive_index_at_589_nm_by_polarisation": {"along a": 4.85, "along b": 4.98, "along c": 4.77}, "birefringence_at_long_wavelengths": 0.005, "birefringence_at_589_nm": 0.216, "abbe_number": null, "onset_of_direct_absorption_at_1_per_μm_eV": 1.92, "onset_above_band_gap_eV": 0.44, "onset_of_direct_absorption_at_10_per_μm_eV": 2.17, "direct_absorption_at_589_nm_per_μm": 8.4, "efficiency_of_an_ideal_solar_cell_0.5_μm_thick_by_direct_absorption_percent": 17.7}, "ground_state": {"method": "r²SCAN", "program": "dft", "energy_above_hull_meV_per_atom": 31, "magnetic_order": "ferromagnetic"}, "notes_on_the_results": {"notes": ["Every transition is moved up by 0.43 eV, which makes the least direct gap 1.91 eV, as in HSE06. The band gap in HSE06 is 1.49 eV, and without phonons nothing is absorbed between the two.", "The transition across r²SCAN's least direct gap, at a point near k = (0.38, 0.33, 0.05), is weak: its Kane energy 2|p|²/m is 0.51 eV, as a mean over polarisations (1.5 along a, 0.04 along b and 0.04 along c). The first transition at that point whose mean Kane energy is 1 eV or more lies 0.40 eV higher.", "The polarisations' onsets lie close together: their spread, from where one reaches 1 per μm to where all do, is 0.02 eV.", "Up to 9 eV, the mean ε₂, smoothed by 0.1 eV, has peaks of 19 at 3.2 eV and 16 at 4.6 eV.", "Light of 589 nm lies above the direct gap, so the index there is the real part of a complex one, which we haven't tested and which can change fast with the wavelength. The mean index rises by 0.2509 from 656 to 486 nm, for an Abbe number of 15.5, which doesn't count, since the crystal absorbs at or near those wavelengths.", "Sunlight (AM1.5G) offers 29.5 mA/cm² above the band gap of 1.49 eV, of which a film 500 nm thick on a mirror, with no reflection at its front, absorbs 16.4 by direct transitions. With only the radiative loss of a perfect absorber with that gap, a film's efficiency would be 17.7%. With so indirect a gap a real film also absorbs with a phonon's help, as silicon does, and could be far more efficient.", "The remaining notes are on the crystal's structure and ground state.", "Without a U, the gap in r²SCAN of a compound with moments on an open d shell can be several times too narrow."]}, "run_times": {"this_property": ["HSE06 single point with band energies, 2 runs (12 atoms, 36 k-points, bands at 13 k-points, spin-polarised): 87 to 92 s each on 16 vCPUs (AMD EPYC).", "PBEsol+U single point, 6 runs (12 atoms, 3×3×3 k-mesh, spin-polarised): 13 to 23 s each on 4 vCPUs (AMD EPYC), summing to 2.0 min.", "PBEsol+U search for the lowest filling of the orbitals (12 atoms, 3×3×3 k-mesh, spin-polarised, light settings): 1.8 min on 4 vCPUs (AMD EPYC).", "r²SCAN single point with independent-particle optics (12 atoms, 200 k-points, 100-point k-mesh for the optics, 162 bands, k·p interpolation between the k-points, spin-polarised): 59 s on 16 vCPUs (AMD EPYC).", "r²SCAN single point with independent-particle optics (12 atoms, 200 k-points, 1 k-point for the optics, 38 empty bands, spin-polarised): 54 s on 16 vCPUs (AMD EPYC).", "Together these used 93 vCPU-minutes."]}}